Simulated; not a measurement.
{"formula": "PtSn5Se4", "space_group": "I4/mmm", "property": "Mössbauer parameters", "of": {"nucleus": "119Sn"}, "method": {"name": "r²SCAN+rVV10", "program": "dft", "known_error": "In our tests its isomer shifts missed 27 measured ones by 0.12 mm/s on average, and its splittings were typically a quarter off, and too large for tin(II)."}, "notes": ["The parameters are for atoms at rest. Velocities are for the γ ray of 23.87 keV. The splitting has the sign of eQVzz, for the excited level's tabulated quadrupole moment Q of −132 mb (Stone, IAEA, INDC(NDS)-0833, 2021). A site's number counts its element's sites in the structure's order.", "The isomer shift is against CaSnO₃ or SnO₂, from the density at the nucleus by a straight line that is fitted to the measured shifts of 27 sites. How well it ranks similar crystals hasn't been tested.", "Spin–orbit coupling is left out, which can move the gradients at and beside Pt and Sn. In our tests it moved some heavy elements' by next to nothing, and Bi's in Bi₂Se₃ by over half."], "structure": {"cell": {"a": 4.101, "c": 29.501}, "sites": [["Pt", "2a", 0, 0, 0], ["Sn", "2b", 0, 0, 0.5], ["Sn", "4e", 0, 0, 0.0904], ["Sn", "4e", 0, 0, 0.2995], ["Se", "4e", 0, 0, 0.1981], ["Se", "4e", 0, 0, 0.3975]], "relaxed_in": "r²SCAN+rVV10", "starting_structure": "a calculated one from the Alexandria database"}, "values": {"sites": {"Sn1": {"isomer_shift_mm_per_s": 2.59, "quadrupole_splitting_mm_per_s": -1.93, "Vzz_1e21_V_per_m2": 23.3, "asymmetry": 0, "Vzz_axis": "along c (towards a neighbouring Se)"}, "Sn2": {"isomer_shift_mm_per_s": 3.13, "quadrupole_splitting_mm_per_s": 1.27, "Vzz_1e21_V_per_m2": -15.3, "asymmetry": 0, "Vzz_axis": "along c (towards a neighbouring Pt)"}, "Sn3": {"isomer_shift_mm_per_s": 3.5, "quadrupole_splitting_mm_per_s": -0.15, "Vzz_1e21_V_per_m2": 1.77, "asymmetry": 0, "Vzz_axis": "along c (towards a neighbouring Se)"}}, "mean_isomer_shift_mm_per_s": 3.17}, "ground_state": {"method": "r²SCAN+rVV10", "program": "dft", "energy_above_hull_meV_per_atom": 107, "magnetic_order": "none"}, "notes_on_the_results": {"notes": ["At Sn3, a coarser mesh of k-points changes the quadrupole splitting by 0.01 mm/s.", "By Löwdin's projections, Sn1's valence shell holds 1.71 s and 2.22 p electrons, of which the p orbital along the axis of Vzz holds 0.54 electrons, and the two across it 0.84 each on average; Sn2's valence shell holds 1.77 s and 1.93 p electrons, of which the p orbital along the axis of Vzz holds 0.75 electrons, and the two across it 0.59 each on average; Sn3's valence shell holds 1.82 s and 1.82 p electrons, of which the p orbital along the axis of Vzz holds 0.60 electrons, and the two across it 0.61 each on average. These counts move charge from anions to cations, so they compare only between sites with like neighbours, and to about 0.03 electron. In our tests such counts followed large changes of a gradient, but not always those of about 10%. In a few test crystals an s electron was worth about +3.6 mm/s of shift, and a p electron −0.4."]}, "run_times": {"this_property": ["r²SCAN+rVV10 single point with electric field gradients, 2 runs (10 atoms): 15 s (1,024 k-points) and 16 s (1,600 k-points) on 16 vCPUs (AMD EPYC).", "r²SCAN+rVV10 single point (10 atoms, 400 k-points): 42 s on 4 vCPUs (Intel Xeon).", "Together these used 11 vCPU-minutes."]}}